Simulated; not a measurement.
{"formula": "Bi2TeO6", "space_group": "Cmce", "property": "surface energy and band edges", "of": {"face": "(0 0 1)", "termination": "half a plane of O, with O at 0.93 Å beneath it as cut"}, "method": {"name": "r²SCAN on a slab, with HSE06 for the band edges that are marked so", "program": "dft", "known_error": "In our tests on ten faces, ionisation energies were on average 0.4 eV off in HSE06 and 0.8 in r²SCAN, and up to 1.1 and 1.7 too low (MgO), and seven faces' affinities 0.3 and 0.4 eV off on average, and up to 0.9 and 1.2; the surface energy is untested."}, "notes": ["The band edges are the crystal's own, and leave out the face's states in the gap.", "The cut leaves half of one plane on each side, and a face that ends in a whole plane can have very different values.", "The cut breaks 13.4 Bi–O (2.24 to 2.44 Å) and 4.5 Te–O (1.96 Å) bonds per nm², for the two new faces together.", "The slab is bare and stoichiometric. A learned potential (PET-OMat) chose its cut and starting positions, from which r²SCAN relaxed it, with its middle held. A reconstruction may have been missed.", "The values leave out spin–orbit coupling.", "The remaining notes are on the crystal's structure and ground state.", "A real form can lie above another if it is made at high pressure or temperature. DFT can also misrank two forms, as r²SCAN puts rutile above anatase, and hcp Co above bcc."], "caution": "Some of these results are doubtful; see the notes after them.", "values": {"surface_energy_J_per_m2": 1.11, "ionisation_energy_eV": 7.24, "electron_affinity_eV": 5.2, "ionisation_energy_hse06_eV": 7.81, "electron_affinity_hse06_eV": 4.97, "gap_at_face_eV": 1.82, "filled_surface_states_above_valence_top_eV": 0.22, "tensile_surface_stress_averaged_over_directions_N_per_m": 0.5, "outer_atoms_move_out_from_slab_middle_A": {"O": {"least": -0.5, "greatest": 0.04}}}, "structure": {"cell": {"a": 5.387, "b": 16.665, "c": 5.386}, "sites": [["Bi", "8f", 0, 0.1729, 0.4869], ["Te", "4a", 0, 0, 0], ["O", "8e", 0.25, 0.2483, 0.25], ["O", "8e", 0.25, 0.4721, 0.25], ["O", "8f", 0, 0.1094, 0.0778]], "relaxed_in": "r²SCAN", "starting_structure": "a calculated one from the Materials Project", "slab": {"atoms": 54, "thickness_A": 16.2, "surface_cell": {"a": 5.39, "b": 8.76, "gamma": 107.9}}}, "ground_state": {"method": "r²SCAN", "program": "dft", "energy_above_hull_meV_per_atom": 8, "magnetic_order": "none"}, "notes_on_the_results": {"notes": ["The surface stress isn't converged with thickness: a thinner slab gives 0.7 N/m.", "Another cut of this face gives 1.06 J/m².", "The remaining notes are on the crystal's structure and ground state.", "The crystal lies 8 meV per atom above another structure of this formula, one from our own calculations in space group P2_1/c.", "Without spin–orbit coupling, a wide gap in r²SCAN of an oxide of Bi is typically within about 10% of the measured edge of absorption."]}, "run_times": {"this_property": ["The learned potential PET-OMat, first guess at the structure, which DFT may not use (18 atoms): 10 s on 4 vCPUs (Intel Xeon).", "The learned potential PET-OMat, screening and relaxations of candidate slabs, 3 runs (at most 128 atoms): from 2.1 min (1 face) to 10 min (15 faces) on 16 vCPUs (Intel Xeon), summing to 15 min.", "r²SCAN relaxation in a fixed cell, 10 runs (cell with vacuum): from 88 s (36 atoms, 6 k-points, 8 steps) to 16 min (108 atoms, 4 k-points, 13 steps) on 16 vCPUs, summing to 73 min.", "r²SCAN single point, 14 runs: from 8 s (36 atoms, 30 k-points) to 3.3 min (108 atoms, 6 k-points, cell with vacuum) on 16 vCPUs, summing to 12 min.", "r²SCAN single point, 6 runs: from 7 s (18 atoms, 60 k-points) to 41 s (36 atoms, 6 k-points, cell with vacuum) on 4 vCPUs (AMD EPYC), summing to 2.2 min.", "r²SCAN single point with band energies, 5 runs (cell with vacuum): from 3.0 min (54 atoms, 12 k-points, bands at 22 k-points) to 13 min (108 atoms, 6 k-points, bands at 17 k-points) on 16 vCPUs (AMD EPYC), summing to 32 min.", "r²SCAN single point with band energies (18 atoms, 36 k-points, bands at 1 k-point): 5 s on 4 vCPUs (AMD EPYC).", "HSE06 single point with band energies (18 atoms, 36 k-points, bands at 1 k-point): 48 s on 16 vCPUs (AMD EPYC).", "HSE06 single point, 2 runs (72 atoms, 4 k-points, cell with vacuum): 17 to 20 min each on 32 vCPUs (AMD EPYC).", "HSE06 single point, 3 runs (cell with vacuum): from 3.8 min (36 atoms, 6 k-points) to 58 min (72 atoms, 4 k-points) on 16 vCPUs (AMD EPYC), summing to 68 min.", "Together these used 73 vCPU-hours.", "These runs were for 5 cuts of its faces together."]}}